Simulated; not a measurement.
{"formula": "Ag2CuAsO4", "space_group": "P1", "property": "point defect", "of": {"defect": "As on Cu's site"}, "method": {"name": "HSE06 supercell at one k-point, with the atoms held where r²SCAN left them after a search in PBEsol, and corrected for its size", "program": "VASP 6.6.1, with our DFT code for the band gap and the permittivities, and pydefect 0.10.1 for the correction", "known_error": "This sort of defect wasn't checked systematically, but donors' levels deeper than 0.1 eV were 0.3 eV from measured ones on average, and anion vacancies' 0.5 eV."}, "notes": ["Charges from +4 to +2 were calculated, in a supercell of 64 atoms whose images lie 10.1 Å apart. There, at one mean-value k-point, away from Γ, VASP relaxed ten defect structures with PBEsol, and then, with r²SCAN, the best at each charge that the defect held. A relaxation stops, often at its first step in the second functional, once it is predicted to gain under 4 meV more in the first or 8 meV in the second, and that gain is counted. One that runs out of steps may have up to 50 meV left. The size correction (after Kumagai and Oba) uses a static permittivity of 10.7 to 12.7 by axis.", "VASP then ran HSE06 on one of the defect's structures and on the perfect cell, with the atoms held. Those are the states that were stable in r²SCAN or might become so, and the hybrid hasn't tested any other charge. The valence-band top is the perfect cell's highest level, moved by r²SCAN's step from its k-point to the true top, and the gap of 1.1 eV is HSE06's by our DFT code.", "Only the nearest neighbours are listed, so longer bonds may be left out.", "The remaining notes are on the crystal's structure and ground state.", "r²SCAN binds monovalent Cu in oxides too weakly against divalent Cu and the metal, by about 0.1 eV for each Cu atom in our test against measurement. So it makes Cu₂O unstable against CuO and Cu, though the real one is stable.", "r²SCAN puts Cu's and Ag's filled d levels too high, so such a compound's gap is typically 0.8 to 1.5 eV too narrow, and can close."], "caution": "Some of these results are doubtful; see the notes after them.", "values": {"host_band_gap_eV": 1.1, "stable_charges": null, "transition_levels": [{"charges": "+2/+1", "above_valence_band_eV": null, "below_conduction_band_eV": null}, {"charges": "+1/0", "above_valence_band_eV": null, "below_conduction_band_eV": null}]}, "structure": {"cell": {"a": 4.998, "b": 5.058, "c": 5.294, "alpha": 63.7, "beta": 64.95, "gamma": 85.22}, "sites": [["Ag", "1a", 0, 0, 0], ["Ag", "1a", 0.1661, 0.7502, 0.5344], ["Cu", "1a", 0.3814, 0.6061, 0.9755], ["As", "1a", 0.7407, 0.3126, 0.4837], ["O", "1a", 0.0924, 0.2628, 0.2618], ["O", "1a", 0.5272, 0.9908, 0.6308], ["O", "1a", 0.6147, 0.5976, 0.2576], ["O", "1a", 0.753, 0.3794, 0.7667]], "relaxed_in": "r²SCAN", "starting_structure": "a calculated one from the Alexandria database"}, "ground_state": {"method": "r²SCAN", "program": "our DFT code", "energy_above_hull_meV_per_atom": 71, "magnetic_order": "none"}, "notes_on_the_results": {"notes": ["As the Fermi level rises through the gap, the defect's charge seems to go from +2 to +1, then 0. (+2/+1) isn't settled: at a charge of +1, no state was found that holds its electron, but with a calculated band mass of 1.1 free-electron masses that would be bound too tightly for a hydrogen-like model. (+1/0) isn't settled: at a charge of +1, no state was found that holds its electron, but with a calculated band mass of 1.1 free-electron masses that would be bound too tightly for a hydrogen-like model. It isn't known whether the defect can turn negative.", "Counting from the valence-band top, the study from r²SCAN's energies, in the same gap, has (+2/+1) not settled; (+1/0) not settled. Not all of that study's levels are settled.", "At a charge of +2, it has 4 O at 1.84 to 2.14 Å, where Cu had 4 O at 1.90 to 2.24 Å."]}, "run_times": {"this_property": ["Our DFT code, r²SCAN single point (8 atoms, 100 k-points): 7 s on 4 vCPUs (Intel Xeon 6975P-C).", "Our DFT code, HSE06 single point with band energies (8 atoms, 150 k-points, bands at 2 k-points): 2.1 min on 16 vCPUs (AMD EPYC).", "Our DFT code, r²SCAN single point with band energies (8 atoms, 180 k-points, bands at 4 k-points): 24 s on 4 vCPUs (Intel Xeon 6975P-C).", "Our DFT code, r²SCAN DFPT Γ-point phonons, permittivity and Born charges with their ground state (8 atoms, 216 k-points, further k-points of its own for the field's response): 1.9 min on 16 vCPUs (AMD EPYC).", "pydefect, finite-size charge corrections, 12 runs: 2 to 3 s each on 4 vCPUs, summing to 25 s.", "Its runs, timed or not, include those on the perfect crystal, and the semilocal search for the defect's structures."]}}